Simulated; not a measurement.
{"formula": "Y3Fe5O12", "space_group": "Ia-3d", "property": "the electronic and static permittivities, Born charges and optical vibrations at Γ", "method": {"name": "the dielectric response, starting from the crystal as relaxed in BLYP", "program": "our DFT code", "run_in": "BLYP", "as_run": ["Our DFT code calculated the response to a field and the vibrations at Γ by perturbation theory in BLYP, for the relaxed crystal, in its magnetic order. The k-mesh may be coarse for the vibrations. It wasn't refined further, since a small error in their forces would change the static permittivity by under 4%."], "by_quantity": ["birefringence: BLYP, of the electrons alone, at long wavelengths; in size", "refractive index: BLYP, of the electrons alone, at long wavelengths"], "in_general": "Perturbation theory gives the electronic permittivity and, except in most magnets, the Born charges. Where it can't take the ground state's functional, another stands in. Harmonic vibrations give the ions' part. Against measurements, r²SCAN's electronic permittivity was typically 5% off (HSE06's 2%), at worst 31% high or 66% low, and the top frequency 3%. Across 120 crystals, r²SCAN's static permittivity was typically 4% off below 20, and 21% above. Our DFT code gives the electrons' response and force constants. A repeat uses VASP. Our own scripts take slopes where runs give only forces or Berry phases, impose symmetry and sum rules, find the modes, and apply Gonze and Lee's formulas.", "caveats": ["In our tests r²SCAN's ε∞ was 7% above measurement in GaAs, but 29% in Cu₂O, whose band edge has d states."]}, "caution": "Some of these results are doubtful; see the notes after them.", "structure": {"cell": {"a": 12.546}, "sites": [["Y", "24c", 0.125, 0, 0.25], ["Fe", "16a", 0, 0, 0], ["Fe", "24d", 0.375, 0, 0.25], ["O", "96h", 0.027, 0.0557, 0.651]], "relaxed_in": "BLYP", "starting_structure": "a measured one from the Crystallography Open Database"}, "values": {"electronic_permittivity": 9.54, "static_permittivity": 31.3, "refractive_index": 3.089, "birefringence": 0, "lowest_optical_vibration_at_Γ_in_cm⁻¹": 77, "highest_vibration_at_Γ_without_the_longitudinal_shift_in_cm⁻¹": 648, "highest_vibration_at_Γ_with_the_longitudinal_shift_in_cm⁻¹": 648}, "notes_on_the_results": {"notes": ["Our DFT code calculated the response to a field and the vibrations at Γ by perturbation theory in BLYP, for the relaxed crystal, in its magnetic order. The k-mesh may be coarse for the vibrations. It wasn't refined further, since a small error in their forces would change the static permittivity by under 4%.", "Electronic permittivity ε∞, with the ions held: 9.54. Well below the gap and above the vibrations, the mean gives a refractive index of 3.089. In BLYP, whose gaps are usually too narrow, the least direct gap is only 0.67 eV, so the index and the figures that follow from it may be too large. In our tests r²SCAN's ε∞ was 7% above measurement in GaAs, but 29% in Cu₂O, whose band edge has d states.", "Born charges in e, as means over directions: Y +3.93, Fe1 +5.24, Fe2 +2.58 (principal values +2.08, +2.08 and +3.58), O −2.50 (principal values −3.53, −2.07 and −1.90).", "Static permittivity, with the ions free and the cell held: 31.3. Of the 21.8 that the ions add to the mean, 4.46 comes from the vibration at 219 cm⁻¹ (kinetic energy 80% Fe and 15% O), 4.23 from that at 267 cm⁻¹ (82% O and 10% Fe) and 2.79 from that at 122 cm⁻¹ (74% Y and 20% Fe). The lowest vibration that adds 0.1 or more is at 77 cm⁻¹ (59% Y and 35% Fe), and adds 1.26. The polar vibrations' mean frequency, weighted by what each adds and taken over inverse squares, is 157 cm⁻¹.", "Optical vibrations at Γ, without the longitudinal shift, run from 77 to 648 cm⁻¹, and number 237. The lowest one's kinetic energy is 59% Y and 35% Fe, and the highest one's 82% O and 18% Fe. With the field that a long polar wave brings, the polar vibrations reach 603 cm⁻¹ at most, so the highest frequency is still the 648 of one that isn't polar."], "on_the_method": {"caveats": ["In BLYP, whose gaps are usually too narrow, the least direct gap is only 0.67 eV, so the index and the figures that follow from it may be too large."]}}, "run_times": {"this_calculation": ["Our DFT code, BLYP DFPT Γ-point phonons, permittivity and Born charges with their ground state (80 atoms, 4×4×4 k-mesh, spin-polarised): 4.3 h on 32 vCPUs (AMD EPYC)."]}}